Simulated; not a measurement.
{"formula": "AgRuF6", "space_group": "P-31c", "property": "refractive index and optical absorption", "method": {"name": "r²SCAN by independent particles, moved to HSE06's gap, without excitons, local fields, phonons or spin–orbit coupling", "program": "dft", "known_error": "We have no test on magnets, and in our tests on 54 other crystals with direct gaps over 1.2 eV, it missed the refractive index measured below the gap by 3% on average."}, "notes": ["In a magnet one shift for all transitions is crude, and those within an ion's own shell, which colour many such crystals, are missing.", "The onsets share the error of HSE06's gap. In our one test on a magnet of a 4d or 5d metal HSE06's gap was about 2 eV wider than the measured one, and in 44 magnetic insulators of 3d metals it missed by 0.7 eV on average.", "The remaining notes are on the crystal's structure and ground state.", "r²SCAN can choose the wrong magnetic order, or give one to a crystal that really has none."], "caution": "Some of these results are doubtful; see the notes after them.", "values": {"refractive_index_at_long_wavelengths": 2.05, "electronic_permittivity": 4.21, "refractive_index_at_589_nm": 3.92, "refractive_index_at_589_nm_by_polarisation": {"across c": 3.79, "along c": 4.19}, "birefringence_at_long_wavelengths": 0.127, "birefringence_at_589_nm": 0.447, "abbe_number": null, "onset_of_direct_absorption_at_1_per_μm_eV": 2.08, "onset_above_band_gap_eV": 0.01, "onset_of_direct_absorption_at_10_per_μm_eV": 2.1, "direct_absorption_at_589_nm_per_μm": 11, "efficiency_of_an_ideal_solar_cell_0.5_μm_thick_by_direct_absorption_percent": 17.9}, "structure": {"cell": {"a": 5.176, "c": 10.136}, "sites": [["Ag", "2c", "1/3", "2/3", 0.25], ["Ru", "2b", 0, 0, 0], ["F", "12i", 0.0162, 0.3023, 0.6081]], "relaxed_in": "r²SCAN", "starting_structure": "a calculated one from the Alexandria database"}, "ground_state": {"method": "r²SCAN", "program": "dft", "energy_above_hull_meV_per_atom": 0, "magnetic_order": "antiferromagnetic"}, "notes_on_the_results": {"notes": ["Every transition is moved up by 0.99 eV, which makes the least direct gap 2.08 eV, as in HSE06. That is also its band gap, to within 0.02 eV.", "The transition across r²SCAN's least direct gap is weak: its Kane energy 2|p|²/m is 0.15 eV, as a mean over polarisations (0.23 across c and 0.00 along c). That is summed over the 2 transitions within about 0.03 eV of the lowest. No transition at that point up to 3.0 eV higher has a mean Kane energy of 1 eV. But absorption is strong just above that gap, so the transition across the least direct gap doesn't describe the edge.", "The polarisations' onsets lie close together: their spread, from where one reaches 1 per μm to where all do, is 0.01 eV.", "Up to 9 eV, the mean ε₂, smoothed by 0.1 eV, has 7 peaks, of which the lowest in energy and the most prominent are 10 at 2.2 eV, 3.0 at 3.0 eV, 3.1 at 4.3 eV and 5.6 at 5.4 eV.", "Light of 589 nm lies above the direct gap, so the index there is the real part of a complex one, which we haven't tested and which can change fast with the wavelength. The mean index doesn't rise from 656 nm to 486, where it is 2.65 and 0.71, so it has no Abbe number.", "Sunlight (AM1.5G) offers 13.0 mA/cm² above the band gap of 2.07 eV, of which a film 500 nm thick on a mirror, with no reflection at its front, absorbs 11.0. With only the radiative loss of a perfect absorber with that gap, a film's efficiency would be 17.9%.", "The order of its spins splits polarisations that the given structure makes alike, so the spread of the onsets is unsure, and the birefringence may owe something to that order.", "The remaining notes are on the crystal's structure and ground state.", "Without a U, the gap in r²SCAN of a compound with moments on an open d shell can be several times too narrow.", "The ground state leaves out spin–orbit coupling, which is strong on Ru, and can change or remove the moments, and with them the order and any gap."]}, "run_times": {"this_property": ["HSE06 single point with band energies (32 atoms, 16 k-points, bands at 6 k-points, spin-polarised): 96 s on 16 vCPUs (AMD EPYC).", "r²SCAN single point with independent-particle optics (32 atoms, 128 k-points, 273 bands, k·p interpolation between the k-points, spin-polarised): 2.8 min on 16 vCPUs (AMD EPYC).", "r²SCAN single point with independent-particle optics (32 atoms, 128 k-points, 1 k-point for the optics, 62 empty bands, spin-polarised): 48 s on 16 vCPUs (AMD EPYC).", "Together these used 82 vCPU-minutes."]}}